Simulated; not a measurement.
{"formula": "La(CN2)F", "space_group": "Cmcm", "property": "Seebeck coefficient against doping and temperature", "of": {"carriers": "holes"}, "method": {"name": "Boltzmann equation at a constant relaxation time, on r²SCAN's bands with spin–orbit coupling", "program": "The DFT code and BoltzTraP2 26.3.1"}, "notes": ["BoltzTraP2 interpolated the bands from 125 k-points that symmetry leaves distinct, and misses further points near the edges by about 1 meV.", "Each mass is that of one parabolic band with as many holes and the same conductivity or Seebeck coefficient.", "The values without an axis are for grains of all orientations side by side.", "While one sign of carrier conducts, the coefficient depends on how the relaxation time changes with energy, and not on its length. The second set of values has scattering in proportion to the density of states, which in doped crystals missed measurements by more, nearly always falling short, and sometimes had the wrong sign.", "The highest power factor is sought among the dopings of 10¹⁷ to 10²¹ per cm³ that give the coefficient the carriers' own sign, and leave the Fermi level within 0.5 eV of the gap.", "Doping only moves the Fermi level in the static crystal's bands, which is crude at 10²¹ per cm³. Phonon drag and polarons are left out, and whether the crystal can be so doped or so heated isn't calculated.", "The remaining notes are on the crystal's structure and ground state.", "The gap in r²SCAN is typically 20 to 30% too narrow, by our tests."], "caution": "Some of these results are doubtful; see the notes after them.", "structure": {"cell": {"a": 3.877, "b": 8.736, "c": 7.84}, "sites": [["La", "4c", 0, 0.2774, 0.25], ["C", "4a", 0, 0, 0], ["N", "8f", 0, 0.1316, 0.5525], ["F", "4c", 0, 0.5822, 0.25]], "relaxed_in": "r²SCAN", "starting_structure": "a calculated one from the Materials Project"}, "values": {"net_doping_per_cm3": [1e+18, 1e+19, 1e+20, 1e+21], "seebeck_coefficient_microvolt_per_K": {"300 K": [496, 300, 126, 35], "600 K": [588, 391, 202, 68], "900 K": [646, 448, 256, 102]}, "seebeck_coefficient_with_scattering_by_density_of_states_microvolt_per_K": {"300 K": [443, 250, 88, 11], "600 K": [533, 336, 151, 22], "900 K": [584, 387, 195, 36]}, "seebeck_coefficient_by_axis_microvolt_per_K": {"a": {"300 K": [493, 298, 123, 30], "600 K": [584, 386, 197, 63], "900 K": [640, 442, 250, 102]}, "b": {"300 K": [496, 301, 126, 35], "600 K": [590, 392, 204, 69], "900 K": [648, 450, 258, 105]}, "c": {"300 K": [496, 300, 126, 35], "600 K": [588, 391, 202, 67], "900 K": [645, 447, 254, 98]}}, "conductivity_over_relaxation_time_1e18_per_ohm_m_s": {"300 K": [0.032, 0.31, 3.0, 25], "600 K": [0.03, 0.3, 2.9, 24], "900 K": [0.028, 0.27, 2.7, 22]}, "conductivity_over_relaxation_time_by_axis_1e18_per_ohm_m_s": {"a": {"300 K": [0.012, 0.12, 1.1, 8.1], "600 K": [0.011, 0.11, 1.0, 7.7], "900 K": [0.0097, 0.096, 0.93, 7.3]}, "b": {"300 K": [0.05, 0.5, 4.9, 41], "600 K": [0.048, 0.47, 4.7, 39], "900 K": [0.044, 0.44, 4.3, 36]}, "c": {"300 K": [0.033, 0.33, 3.2, 26], "600 K": [0.031, 0.31, 3.0, 25], "900 K": [0.028, 0.28, 2.8, 23]}}, "fermi_level_below_the_valence_band_top_eV": {"300 K": [-0.08, -0.02, 0.07, 0.31], "600 K": [-0.22, -0.1, 0.03, 0.3], "900 K": [-0.39, -0.21, -0.02, 0.27]}, "conductivity_mass_in_electron_masses": {"300 K": [0.89, 0.9, 0.92, 1.1], "600 K": [0.95, 0.95, 0.97, 1.2], "900 K": [1.0, 1.0, 1.0, 1.3]}, "seebeck_mass_in_electron_masses": {"300 K": [1.0, 1.0, 1.0, 1.2], "600 K": [1.0, 1.0, 1.1, 1.2], "900 K": [1.1, 1.1, 1.1, 1.2]}, "highest_power_factor_over_relaxation_time_1e10_W_per_m_K2_s": {"300 K": 4.8, "600 K": 13, "900 K": 24}, "doping_at_that_power_factor_per_cm3": {"300 K": 9e+19, "600 K": 3e+20, "900 K": 5e+20}, "seebeck_coefficient_at_that_power_factor_microvolt_per_K": {"300 K": 131, "600 K": 135, "900 K": 135}, "gap_of_these_bands_eV": 3.13}, "ground_state": {"method": "r²SCAN", "program": "dft", "energy_above_hull_meV_per_atom": 0, "magnetic_order": "none"}, "notes_on_the_results": {"notes": ["The bands have a gap of 3.13 eV, against a gap of 3.12 eV without spin–orbit coupling. r²SCAN puts empty f bands too low and filled ones too high, so these results would be unreliable if the narrow f bands of La lay near a band edge, which this calculation doesn't tell.", "Within 0.3 eV of their top, the valence bands have maxima at the zone-boundary point k = (0, 1, 0) (one valley). Here k is in the reciprocal axes of the conventional cell. Valleys with a barrier of under 15 meV between them count as one."], "on_the_method": {"known_error": "In our only tests with gaps over 1 eV in r²SCAN, on three oxides and TiCoSb, whose gaps reach 2.2 eV, it fell short of all 14 measured coefficients, typically by a third."}}, "run_times": {"this_property": ["r²SCAN+SOC single point with band energies, 3 runs (10 atoms, 80 k-points): from 8 s (bands at 23 k-points) to 14 s (bands at 65 k-points) on 16 vCPUs (AMD EPYC), summing to 31 s.", "BoltzTraP2, band interpolation and Boltzmann transport (10 atoms, 14 bands, 125 irreducible k-points): 10 s on 4 vCPUs (Intel Xeon).", "BoltzTraP2, band interpolation and search for valleys (10 atoms, 14 bands, 125 irreducible k-points): 3 s on 4 vCPUs (Intel Xeon).", "Together these used 9.1 vCPU-minutes."]}}